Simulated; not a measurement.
{"formula": "K2SnO2", "space_group": "P2_12_12_1", "property": "Seebeck coefficient against doping and temperature", "of": {"carriers": "electrons"}, "method": {"name": "Boltzmann equation at a constant relaxation time, on HSE06's bands with spin–orbit coupling, as our own script fitted them to its levels and r²SCAN's", "program": "The DFT code and BoltzTraP2 26.3.1", "known_error": "In our only tests with gaps over 1 eV in r²SCAN, on three oxides and TiCoSb, whose gaps reach 2.2 eV, it fell short of all 14 measured coefficients, typically by a third. Our checks add no k-points between the lines that a note describes, so a value can occasionally be off by several times what they show, above all where many bands cross near an edge, as in a supercell."}, "notes": ["Each mass is that of one parabolic band with as many electrons and the same conductivity or Seebeck coefficient.", "The values without an axis are for grains of all orientations side by side.", "While one sign of carrier conducts, the coefficient depends on how the relaxation time changes with energy, and not on its length. The second set of values has scattering in proportion to the density of states, which in doped crystals missed measurements by more, nearly always falling short, and sometimes had the wrong sign.", "The highest power factor is sought among the dopings of 10¹⁷ to 10²¹ per cm³ that give the coefficient the carriers' own sign, and leave the Fermi level within 0.5 eV of the gap.", "Doping only moves the Fermi level in the static crystal's bands, which is crude at 10²¹ per cm³. Phonon drag and polarons are left out, and whether the crystal can be so doped or so heated isn't calculated.", "The remaining notes are on the crystal's structure and ground state.", "The gap in r²SCAN is typically 20 to 30% too narrow, by our tests."], "structure": {"cell": {"a": 5.574, "b": 7.226, "c": 10.799}, "sites": [["K", "4a", -0.0007, 0.1367, 0.2372], ["K", "4a", 0.0068, 0.1129, 0.9176], ["Sn", "4a", 0.0092, 0.608, 0.94], ["O", "4a", 0.0132, 0.4091, 0.0694], ["O", "4a", 0.1308, 0.3159, 0.4487]], "relaxed_in": "r²SCAN", "starting_structure": "a calculated one from the Materials Cloud three-dimensional crystals database, as copied in the data set Massive Atomic Diversity"}, "values": {"net_doping_per_cm3": [1e+18, 1e+19, 1e+20, 1e+21], "seebeck_coefficient_microvolt_per_K": {"300 K": [-585, -389, -212, -90], "600 K": [-705, -507, -313, -134], "900 K": [-749, -551, -353, -160]}, "seebeck_coefficient_with_scattering_by_density_of_states_microvolt_per_K": {"300 K": [-498, -302, -122, -69], "600 K": [-624, -427, -238, -99], "900 K": [-690, -492, -298, -124]}, "seebeck_coefficient_by_axis_microvolt_per_K": {"a": {"300 K": [-611, -415, -233, -82], "600 K": [-706, -508, -312, -120], "900 K": [-738, -540, -341, -142]}, "b": {"300 K": [-559, -363, -188, -109], "600 K": [-708, -510, -319, -153], "900 K": [-763, -564, -368, -178]}, "c": {"300 K": [null, null, null, null], "600 K": [null, null, null, null], "900 K": [null, null, null, null]}}, "conductivity_over_relaxation_time_1e18_per_ohm_m_s": {"300 K": [0.016, 0.15, 1.4, 12], "600 K": [0.013, 0.13, 1.2, 11], "900 K": [0.011, 0.11, 1.1, 10]}, "conductivity_over_relaxation_time_by_axis_1e18_per_ohm_m_s": {"a": {"300 K": [0.022, 0.22, 2.2, 20], "600 K": [0.02, 0.2, 2.0, 18], "900 K": [0.017, 0.17, 1.7, 15]}, "b": {"300 K": [0.02, 0.2, 1.7, 13], "600 K": [0.015, 0.15, 1.4, 14], "900 K": [0.014, 0.14, 1.3, 13]}, "c": {"300 K": [null, null, null, null], "600 K": [null, null, null, null], "900 K": [null, null, null, null]}}, "fermi_level_above_the_conduction_band_bottom_eV": {"300 K": [-0.11, -0.05, 0.02, 0.13], "600 K": [-0.29, -0.17, -0.04, 0.12], "900 K": [-0.49, -0.31, -0.13, 0.08]}, "conductivity_mass_in_electron_masses": {"300 K": [1.8, 1.8, 2.0, 2.3], "600 K": [2.2, 2.2, 2.3, 2.5], "900 K": [2.5, 2.5, 2.6, 2.8]}, "seebeck_mass_in_electron_masses": {"300 K": [2.0, 2.1, 2.3, 3.2], "600 K": [2.6, 2.6, 2.6, 2.6], "900 K": [2.4, 2.4, 2.4, 2.2]}, "highest_power_factor_over_relaxation_time_1e10_W_per_m_K2_s": {"300 K": 10, "600 K": 21, "900 K": 26}, "doping_at_that_power_factor_per_cm3": {"300 K": 8e+20, "600 K": 7e+20, "900 K": 8e+20}, "seebeck_coefficient_at_that_power_factor_microvolt_per_K": {"300 K": -105, "600 K": -160, "900 K": -179}, "gap_of_these_bands_eV": 3.17}, "ground_state": {"method": "r²SCAN", "program": "dft", "energy_above_hull_meV_per_atom": 0, "magnetic_order": "none"}, "notes_on_the_results": {"notes": ["The bands are r²SCAN's, corrected by a fit to HSE06's own levels at 36 k-points. Near the edges the fit misses a point that is left out of it by about 2 meV, on average.", "The bands have a gap of 3.17 eV, against a gap of 2.67 eV in r²SCAN with spin–orbit coupling.", "Within 0.3 eV of their bottom, the conduction bands have minima at Γ (one valley), at the zone-boundary point k = (0, 0.5, 0) (one valley, in one spin–orbit branch, 0.24 eV higher) and at a point near k = (0.5, 0.23, 0.5) (2 valleys, in one spin–orbit branch, 0.29 eV higher). Here k is in the reciprocal axes of the conventional cell. Valleys with a barrier of under 15 meV between them count as one. Where the coupling parts the spins, a valley that is named for a point may lie beside it. Where two bands cross, the interpolation can make the crossing look like a valley.", "The sums count the calculated bands' states within 1.2 eV of the band edges, with BoltzTraP2's limit on the Fermi function's argument (fd._FD_XMAX) set to 60. For the second set, our script finds the mean squared velocity at each energy in bins of 0.005 meV, on up to eight randomly shifted k-meshes.", "BoltzTraP2 interpolated the bands from 250 k-points that symmetry leaves distinct, and misses further points near the edges by about 1 meV. The crystal's lattice planes lie up to 10.8 Å apart, so each k-point near a band edge was put on a line of 12 across the zone, at right angles to those planes. As a check, the sums were repeated with lines of half as many, and with a Fourier series that is smoother from one line to the next, each time with other random shifts. That changes the given tables of Seebeck coefficients and conductivities by 5% or less, with a coefficient's size taken as at least 86 μV/K and at most 500. Any that it changes by over 5%, or doesn't give, is null, as is an axis's coefficient wherever its conductivity is. So is any mass or power factor that rests on one, or itself changes by over 10%, or whose best doping isn't settled."]}, "run_times": {"this_property": ["r²SCAN+SOC single point with band energies, 5 runs (20 atoms, 24 k-points): from 23 s (bands at 8 k-points) to 93 s (bands at 64 k-points) on 16 vCPUs, summing to 4.3 min.", "Gaussian-process model of a hybrid's correction to the bands, 3 runs: 1 to 2 s each on 4 vCPUs (AMD EPYC), summing to 5 s.", "HSE06+SOC single point with band energies, 4 runs (20 atoms, 12 k-points, light settings): from 93 s (bands at 6 k-points) to 2.8 min (bands at 9 k-points) on 32 vCPUs, summing to 8.8 min.", "r²SCAN+SOC single point with band energies, 2 runs (20 atoms, 24 k-points): 2.6 min (bands at 83 k-points) and 3.2 min (bands at 82 k-points) on 16 vCPUs (Intel Xeon).", "BoltzTraP2, band interpolation and Boltzmann transport, 3 runs (20 atoms, 20 bands): from 24 s (145 irreducible k-points) to 30 s (250 irreducible k-points) on 4 vCPUs (Intel Xeon), summing to 82 s.", "BoltzTraP2, band interpolation and search for valleys (20 atoms, 20 bands, 91 irreducible k-points): 3 s on 4 vCPUs (Intel Xeon).", "Together these used 7.5 vCPU-hours."]}}